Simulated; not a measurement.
{"formula": "AgSnTeS4", "space_group": "Imma", "property": "relaxed structure and formation energy", "method": {"name": "r²SCAN", "program": "dft", "known_error": "On compounds other than oxides and halides in our tests, it missed measured formation enthalpies by 0.06 eV per atom and volumes by 1.6% on average. Its competing phases and elements may have used any of our builds. Put on one zero, their energies agreed within 0.13 meV per atom in nine of ten, but about one magnetic run in fifty ended in another state."}, "notes": ["A learned potential took the relaxation's first steps, and DFT finished it. No distortion of lower symmetry was looked for, except any that an order of spins or orbitals brings, so the crystal may be unstable against one.", "The values with spin–orbit coupling rest on a further run, with no atom moved. All the others leave it out.", "The hull is built from a list of measured and predicted phases of these elements, in the same method. Most of those were relaxed by a learned potential and then loosely by DFT, which in a few left the potential's cell as it was.", "In our tests the cohesive energies of 22 transition metals missed by 0.4 eV per atom on average, and a compound carries its elements' errors in proportion.", "The states at the Fermi level are averaged over about 0.1 eV.", "A label such as S1 counts that element's sites, in the structure's order.", "The formation energy is relative to fcc Ag, grey Sn, trigonal Te and orthorhombic S₈.", "Our list of phases has no other structure of this formula, so none was compared."], "values": {"formation_energy_eV_per_atom": -0.127, "energy_above_hull_meV_per_atom": 122, "cohesive_energy_eV_per_atom": 3.01, "band_gap_eV": 0.0, "states_at_fermi_level_per_eV_per_atom": 0.33, "unenhanced_sommerfeld_coefficient_mJ_per_K2_per_mol_of_atoms": 0.78, "density_g_per_cm3": 4.76, "volume_Å3_per_atom": 24.04, "magnetic_order": "none", "formation_energy_with_spin_orbit_eV_per_atom": -0.119, "band_gap_with_spin_orbit_eV": 0.0, "states_at_fermi_level_with_spin_orbit_per_eV_per_atom": 0.33, "dimensions_of_bonding": 3, "is_polar": false, "nearest_neighbours_Å": {"Ag–S": 2.54, "Sn–S": 2.67, "Te–S": 2.67}, "neighbours": {"Ag": "4 S at 2.54 Å [AgS₄ tetrahedron, angles 105 to 127°]", "Sn": "6 S at 2.67 Å [SnS₆ octahedron]", "Te": "6 S (2 at 2.67 and 4 at 2.73 Å) [TeS₆ octahedron, angles 82 to 98°]", "S1": "1 Ag at 2.54 Å, 2 Sn at 2.67 Å and 1 Te at 2.67 Å", "S2": "1 Ag at 2.54 Å, 1 Sn at 2.67 Å and 2 Te at 2.73 Å"}, "shortest_distances_of_other_pairs_Å": {"Sn–Sn": 3.84}, "lowest_mixture_of_other_formulas": [{"formula": "SnS2", "space_group": "P-3m1", "share_of_atoms": 0.429, "formation_energy_eV_per_atom": -0.492, "structure_is_from": "the Materials Project"}, {"formula": "Ag2TeS3", "space_group": "Cc", "share_of_atoms": 0.429, "formation_energy_eV_per_atom": -0.09, "structure_is_from": "the Materials Project"}, {"formula": "S", "share_of_atoms": 0.071}, {"formula": "Te", "share_of_atoms": 0.071}], "energy_above_that_mixture_meV_per_atom": 122}, "structure": {"cell": {"a": 7.682, "b": 8.266, "c": 10.599}, "sites": [["Ag", "4e", 0, 0.25, 0.6415], ["Sn", "4c", 0.25, 0.25, 0.25], ["Te", "4a", 0, 0, 0], ["S", "8h", 0, 0.0252, 0.2516], ["S", "8i", 0.232, 0.25, -0.0017]], "relaxed_in": "r²SCAN", "before_relaxation": {"source": "a calculated one from the Alexandria database", "space_group": "Imma", "cell": {"a": 7.746, "b": 8.201, "c": 10.873}, "sites": [["Ag", "4e", 0, 0.25, 0.6386], ["Sn", "4c", 0.25, 0.25, 0.25], ["Te", "4a", 0, 0, 0], ["S", "8h", 0, 0.0204, 0.247], ["S", "8i", 0.2338, 0.25, 0.0007]]}}, "notes_on_the_results": {"notes": ["Through its 4 S, Ag shares corners with 6 Sn and 6 Te. Through its 6 S, Sn shares edges with 2 Sn and 4 Te, and corners with 6 Ag. Through its 6 S, Te shares edges with 4 Sn and 2 Te, and corners with 6 Ag.", "No lower state came from starting with parallel or opposed spins."]}, "run_times": {"relaxation_and_ground_state": ["The learned potential PET-MAD, first guess at the structure, which DFT may not use (14 atoms): 22 s on 4 vCPUs (AMD EPYC).", "r²SCAN single point, 3 runs (14 atoms): from 15 s (3×3×3 k-mesh, spin-polarised) to 19 s (5×5×5 k-mesh, light settings) on 4 vCPUs (AMD EPYC), summing to 49 s.", "r²SCAN single point, 8 runs: from 8 s (14 atoms, 5×5×5 k-mesh, spin-polarised, light settings) to 34 s (28 atoms, 64 k-points, spin-polarised, light settings) on 16 vCPUs, summing to 2.6 min.", "r²SCAN relaxation (14 atoms, 5×5×5 k-mesh, 7 steps): 14 s on 16 vCPUs (AMD EPYC).", "r²SCAN single point with band energies (14 atoms, 5×5×5 k-mesh, bands at 131 k-points): 14 s on 16 vCPUs (AMD EPYC).", "r²SCAN single point with density of states (14 atoms, 4×4×4 k-mesh, 8×8×8 k-mesh for the density of states): 11 s on 16 vCPUs (AMD EPYC).", "r²SCAN+SOC single point with density of states (14 atoms, 4×4×4 k-mesh, 8×8×8 k-mesh for the density of states): 27 s on 16 vCPUs (AMD EPYC).", "Together these used 64 vCPU-minutes."]}}